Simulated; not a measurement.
{"formula": "La2Y4Sn3O2", "space_group": "I4/mmm", "property": "relaxed structure and formation energy", "method": {"name": "r²SCAN", "program": "dft", "known_error": "On alloys and other crystals with few anions or none in our tests, it missed measured formation enthalpies by 0.05 eV per atom and volumes by 1.5% on average. Its competing phases and elements may have used any of our builds. Put on one zero, their energies agreed within 0.13 meV per atom in nine of ten, but about one magnetic run in fifty ended in another state."}, "notes": ["A learned potential took the relaxation's first steps, and DFT finished it. No distortion of lower symmetry was looked for, except any that an order of spins or orbitals brings, so the crystal may be unstable against one.", "The values with spin–orbit coupling rest on a further run, with no atom moved and the spins started along c. All the others leave it out.", "The hull is built from a list of measured and predicted phases of these elements, in the same method. Most of those were relaxed by a learned potential and then loosely by DFT, which in a few left the potential's cell as it was.", "In our tests the cohesive energies of 22 transition metals missed by 0.4 eV per atom on average, and a compound carries its elements' errors in proportion.", "The states at the Fermi level are averaged over about 0.1 eV.", "A label such as Sn1 counts that element's sites, in the structure's order.", "Our list of phases has no other structure of this formula, so none was compared.", "r²SCAN can give a metal moments that are too large, or that the real one lacks, and can choose the wrong order."], "caution": "Some of these results are doubtful; see the notes after them.", "structure": {"cell": {"a": 4.693, "c": 25.731}, "sites": [["La", "4e", 0, 0, 0.3047], ["Y", "8g", 0, 0.5, 0.0808], ["Sn", "2a", 0, 0, 0], ["Sn", "4e", 0, 0, 0.1708], ["O", "4e", 0, 0, 0.4084]], "relaxed_in": "r²SCAN", "before_relaxation": {"source": "a calculated one from the Alexandria database", "space_group": "I4/mmm", "cell": {"a": 4.719, "c": 25.727}, "sites": [["La", "4e", 0, 0, 0.306], ["Y", "8g", 0, 0.5, 0.0809], ["Sn", "2a", 0, 0, 0], ["Sn", "4e", 0, 0, 0.172], ["O", "4e", 0, 0, 0.4073]]}}, "values": {"formation_energy_eV_per_atom": -1.743, "energy_above_hull_meV_per_atom": 48, "cohesive_energy_eV_per_atom": 5.36, "band_gap_eV": 0.0, "states_at_fermi_level_per_eV_per_atom": 0.44, "unenhanced_sommerfeld_coefficient_mJ_per_K2_per_mol_of_atoms": 1.03, "density_g_per_cm3": 5.99, "volume_Å3_per_atom": 25.76, "magnetic_order": "ferromagnetic", "kind_of_order_is_decided_in_this_method": false, "net_moment_μB_per_formula_unit": 1.23, "formation_energy_with_spin_orbit_eV_per_atom": -1.746, "band_gap_with_spin_orbit_eV": 0.0, "states_at_fermi_level_with_spin_orbit_per_eV_per_atom": 0.44, "dimensions_of_bonding": 3, "is_polar": false, "nearest_neighbours_Å": {"Y–O": 2.36, "La–O": 2.67, "Y–Sn": 3.14}, "neighbours": {"La": "1 O at 2.67 Å, 5 Sn (4 at 3.38 and 1 at 3.45 Å) and 4 Y at 3.77 Å", "Y": "2 O at 2.36 Å (167° apart), 4 Sn (2 at 3.14 and 2 at 3.30 Å), 4 Y at 3.32 Å and 2 La at 3.77 Å", "Sn1": "8 Y at 3.14 Å [distorted cube]", "Sn2": "4 Y at 3.30 Å and 5 La (4 at 3.38 and 1 at 3.45 Å)", "O": "4 Y at 2.36 Å and 1 La at 2.67 Å [OY₄La square pyramid]"}, "lowest_mixture_of_other_formulas": [{"formula": "La2Y2Sn2O", "space_group": "I4/mmm", "share_of_atoms": 0.509, "formation_energy_eV_per_atom": -1.581, "structure_is_by_analogy": true}, {"formula": "Y2O3", "space_group": "Ia-3", "share_of_atoms": 0.182, "formation_energy_eV_per_atom": -3.871, "structure_is_from": "the Materials Project"}, {"formula": "La2Y3Sn4", "space_group": "P2_1/c", "share_of_atoms": 0.164, "formation_energy_eV_per_atom": -0.957, "structure_is_from": "Alexandria"}, {"formula": "Y5Sn3", "space_group": "P6_3/mcm", "share_of_atoms": 0.145, "formation_energy_eV_per_atom": -0.866, "structure_is_from": "the Materials Project"}], "energy_above_that_mixture_meV_per_atom": 48}, "notes_on_the_results": {"notes": ["A rougher run with slight opposed spins ended close enough in energy to parallel spins that those may not be the lowest, so the kind of order isn't decided.", "The formation energy is relative to double hcp La, hcp Y (ferromagnetic in r²SCAN, unlike the real metal; the moments lower that metal by about 40 meV per Y atom), grey Sn and O₂ molecules."]}, "run_times": {"relaxation_and_ground_state": ["The learned potential PET-MAD, first guess at the structure, which DFT may not use (11 atoms): 13 s on 4 vCPUs (AMD EPYC).", "r²SCAN single point, 7 runs (11 atoms): from 10 s (144 k-points, light settings) to 49 s (144 k-points, spin-polarised, light settings) on 4 vCPUs (AMD EPYC), summing to 2.6 min.", "r²SCAN single point, 4 runs (spin-polarised): from 13 s (22 atoms, 72 k-points, light settings) to 45 s (22 atoms, 100 k-points, light settings) on 16 vCPUs (AMD EPYC), summing to 1.7 min.", "r²SCAN relaxation, 2 runs (11 atoms, 128 k-points): 11 s (5 steps) and 24 s (spin-polarised, 7 steps) on 16 vCPUs (AMD EPYC).", "r²SCAN single point with band energies (11 atoms, 324 k-points, bands at 87 k-points, spin-polarised): 24 s on 16 vCPUs (AMD EPYC).", "r²SCAN single point with density of states (11 atoms, 72 k-points, 576-point k-mesh for the density of states, spin-polarised): 16 s on 16 vCPUs (AMD EPYC).", "r²SCAN+SOC single point with density of states (11 atoms, 72 k-points, 576-point k-mesh for the density of states): 34 s on 16 vCPUs (AMD EPYC).", "Together these used 67 vCPU-minutes."]}}